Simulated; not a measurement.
{"formula": "GaBO3", "space_group": "R-3c", "property": "relaxed structure and ground state", "method": {"name": "PBE", "program": "VASP 6.6.1", "in_general": "The crystal is relaxed with density functional theory in VASP, a plane-wave PAW code, using PBE, a GGA functional, with spin. DFT starts from a learned potential's guess (PET-MAD or PET-OMat) where that lies near the starting structure, and from the starting structure too where the guess goes far. A few collinear magnetic orders are tried wherever a moment survives, and the relaxation keeps the starting symmetry unless such an order lowers it. All this is at 0 K, for perfectly ordered crystals, without zero-point energy, spin–orbit coupling, a Hubbard U or long-range dispersion forces. VASP gives the energies, forces and stresses, and our own optimiser moves the atoms and the cell, with the stress corrected for the finite cutoff."}, "values": {"volume_Å3_per_atom": 8.93, "density_g_per_cm3": 4.78, "formation_energy_eV_per_atom": -2.087, "band_gap_eV": 3.78, "least_direct_gap_eV": 3.78, "magnetic_order": "none"}, "structure": {"cell": {"a": 4.628, "c": 14.437}, "sites": [["Ga", "6b", 0, 0, 0], ["B", "6a", 0, 0, 0.25], ["O", "18e", 0.2992, 0, 0.25]], "relaxed_in": "PBE", "starting_structure": "a measured one from the Crystallography Open Database", "before_relaxation": {"space_group": "R-3c", "cell": {"a": 4.566, "c": 14.176}, "sites": [["Ga", "6b", 0, 0, 0], ["B", "6a", 0, 0, 0.25], ["O", "18e", 0.302, 0, 0.25]]}}, "measured": ["Measured at 100 K: a = 4.566 Å and c = 14.176 Å (Wang et al., Crystals, 2015; COD 1520321). The relaxed volume is 4.6% larger. In the measured cell, the relaxed fractional coordinates put every atom within 0.02 Å of its measured place."], "notes_on_the_results": {"notes": ["Relaxed GaBO₃: space group R-3c, 10 atoms in the primitive cell, 8.93 Å³ per atom, 4.78 g/cm³", "Neighbours: Ga has 6 O at 2.02 Å [GaO₆ octahedron]. B has 3 O at 1.38 Å. O has 1 B at 1.38 Å and 2 Ga at 2.02 Å. The shortest Ga–Ga distance is 3.60 Å.", "Formation energy: −2.087 eV per atom, from α-Ga (space group Cmce), α-rhombohedral B (space group R-3m) and O₂ molecules.", "Magnetism: no moments survive from a start with parallel spins.", "Band gap (PBE): 3.78 eV, direct, at Γ."]}, "run_times": {"this_calculation": ["VASP, PBE single point, 2 runs (10 atoms): 18 s (245 k-points) and 24 s (4×4×4 k-mesh, spin-polarised, light settings) on 16 vCPUs.", "The learned potential PET-OMat, finite-difference Hessian to precondition DFT's relaxation (10 atoms): 10 s on 4 vCPUs (AMD EPYC).", "VASP, PBE relaxation (10 atoms, 4×4×4 k-mesh, 3 steps): 33 s on 16 vCPUs (AMD EPYC).", "VASP, PBE single point with band energies (10 atoms, 100 k-points, bands at 104 k-points): 30 s on 16 vCPUs (Intel Xeon).", "Together these used 29 vCPU-minutes."]}}